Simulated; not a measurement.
{"formula": "Am2Ti2O5S2", "space_group": "I4/mmm", "property": "orbital make-up of the electronic states", "method": {"name": "r²SCAN, with Löwdin's projections of the states", "program": "our DFT code", "known_error": "In our tests on 61 crystals, our DFT code and VASP agreed within 0.05 eV on a centre and 1 point on a share nine times in ten, but another choice of orbitals often changes a share by 10 to 60% of itself, and typically moves a centre by 0.1 eV, or by 0.3 for an early metal's d and 0.7 for a metal's p."}, "notes": ["Our DFT code projects the states on free atoms' orbitals, made orthogonal by Löwdin's method, and our own script averages over energy, so counts and shares are approximate.", "A shell's centre is the mean energy of the middle 80% of its filled states, over all its element's atoms, and its marks are the means around their 10% and 90% points. Its count includes its share of the bonds, so a formally empty shell has one too.", "What a shell has below the lowest energy that is counted, as in the 2s bands of N, O and F, is left out, so its count can be short.", "Energies are from the Fermi level, and states are counted down to −12 eV. A shell may have gaps between its marks, so its centre is a mean and needn't be a level. Weight in a distant band can pull a mark far out, and the centre too.", "In reality the 5f states of Am are much changed by spin–orbit coupling and by correlation, which are left out, so their figures are only a rough guide.", "Densities of states are of both spins, and are converged to about 5%, except beside narrow peaks and in dips. Those at the Fermi level are averaged over about 0.1 eV, so beside a steep edge they take in its tail.", "The rest of the states lies in shells that aren't named, such as most elements' outer s, or in no orbital, as between the atoms. Most metals' empty p shells aren't projected on, so their neighbours' counts and shares take in part of that weight.", "The d shell of Am is wide enough to take in part of the neighbours' states, so its weight in the filled states and at the Fermi level can be too high.", "The remaining notes are on the crystal's structure and ground state.", "Nearly all the compounds of Am from which the hull is built are copies of like elements' compounds, so a missing competing phase is likelier than usual.", "A partly filled 5f shell has several states in r²SCAN, and a calculation can end in one that is up to 0.1 eV per atom above the lowest, with another gap and another ranking of the magnetic orders. In our tests against measurement, r²SCAN bound trivalent americium too weakly, by about 0.8 eV for each Am atom, and tetravalent by 0.4. So it can make americium divalent where it really isn't.", "The ground state's moments on americium are the spins alone, without the orbital moments that spin–orbit coupling brings. In trivalent americium, the usual kind, the orbital moment cancels the spin, so americium may really have no moment.", "r²SCAN puts the filled 5f levels of americium too high and the empty ones too low, which can close a gap, and then makes its magnetic order unreliable.", "Without a U, r²SCAN can turn an insulating oxide or halide with moments into a metal.", "r²SCAN can give a metal moments that are too large, or that the real one lacks, and can choose the wrong order."], "caution": "The crystal's structure or ground state is in some doubt; see the notes after the results.", "structure": {"cell": {"a": 3.826, "c": 23.062}, "sites": [["Am", "4e", 0, 0, 0.3343], ["Ti", "4e", 0, 0, 0.0779], ["O", "2a", 0, 0, 0], ["O", "8g", 0, 0.5, 0.097], ["S", "4e", 0, 0, 0.2037]], "relaxed_in": "r²SCAN", "starting_structure": "a calculated one, made by putting other elements into a structure from the Materials Project or the Crystallography Open Database, with its cell estimated from like compounds, by learned potentials and a fit to DFT's volumes"}, "values": {"filled_shells": {"Am 6d": {"electrons_per_atom": 1.4, "centre_eV": -3.85, "lower_mark_eV": -6.0, "upper_mark_eV": -1.4}, "Am 5f": {"electrons_per_atom": 6.3, "centre_eV": -1.0, "lower_mark_eV": -2.4, "upper_mark_eV": -0.4}, "Ti 3d": {"electrons_per_atom": 2.0, "centre_eV": -5.54, "lower_mark_eV": -6.4, "upper_mark_eV": -3.4}, "O 2p": {"electrons_per_atom": 4.8, "centre_eV": -4.81, "lower_mark_eV": -6.3, "upper_mark_eV": -3.0}, "S 3p": {"electrons_per_atom": 4.5, "centre_eV": -2.62, "lower_mark_eV": -4.4, "upper_mark_eV": -1.3}}, "states_at_the_fermi_level_per_eV_per_atom": 0.057, "mean_states_per_eV_per_atom_in_ranges_from_the_fermi_level": {"−1.5 to 0 eV": 0.77, "−0.3 to 0 eV": 0.23, "0 to 0.3 eV": 0.32, "0 to 1.5 eV": 0.46}, "shares_at_the_fermi_level_percent": {"Am 5f": 66, "S 3p": 21, "Am 6d": 5, "Ti 3d": 4, "O 2p": 2, "the rest": 2}, "states_at_the_fermi_level_per_eV_per_atom_of_its_element": {"Am 6d": 0.016, "Am 5f": 0.21, "Ti 3d": 0.014, "O 2p": 0.002, "S 3p": 0.067}}, "ground_state": {"method": "r²SCAN", "program": "our DFT code", "energy_above_hull_meV_per_atom": 0, "magnetic_order": "ferromagnetic", "kind_of_order_is_decided_in_this_method": false}, "notes_on_the_results": {"notes": ["Within 1.5 eV of the Fermi level the density of states, per eV and atom and averaged over about 0.1 eV, is highest (1.41) at −1.25 eV. It stays above half of that from −1.38 to −1.02 eV. Within 1.5 eV of the Fermi level it is lowest (0.057) at the Fermi level.", "The remaining notes are on the crystal's structure and ground state.", "The magnetic order is undecided, since the lowest states are too close to rank with confidence.", "Spin–orbit coupling takes the ground state's density of states at the Fermi level from 0.06 to 0.08 per eV per atom."]}, "run_times": {"this_property": ["Our DFT code, r²SCAN single point with density of states (11 atoms, 10×10×10 k-mesh, 17×17×17 k-mesh for the density of states, spin-polarised): 3.5 min on 16 vCPUs (Intel Xeon)."]}}